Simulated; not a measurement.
{"material": "amorphous SiO₂/largely crystalline HfO₂ with an oxide layer of 75% Ga and 25% Sm", "family": "dipole layers between amorphous silica and largely crystalline hafnia", "design": {"dopant": "Ga", "codopant": "Sm", "share": 25}, "added_cations_1e14_per_cm2": {"Ga": 5.44, "Sm": 1.81}, "method": "Learned potentials made this structure. NEP89 quenched the two films, and PET-MAD relaxed them, and then, with every mass set to 25 u, melted the middle of the stack at 5000 K, held it at 3200 K for 4.5 ps, cooled it to 1400 K in 9 ps and then to 100 K, and relaxed it. r²SCAN in our DFT code at 500 eV (PAW, Γ point, dipole correction) then relaxed it for up to 12 steps, towards 0.12 eV/Å. Atoms tagged 0 stayed where the potentials put them, and those tagged 2 moved as one body. The undoped stacks' and crystalline oxides' values were calculated beforehand in our DFT code, with the same PAW files. A threshold shift is the vacuum step of a blank, which is the same stack with a layer of HfO₂, less this stack's. The learned potential is poor for open 4f shells, so it melted Y in place of Sm, and only the DFT relaxation tells the two apart. There Sm is trivalent, with its 4f electrons held in the core, so their levels are left out of the gap.", "check_against_measurements": "This method missed its check: for six elements, differences between mean shifts were 0.32 V off, where 0.25 was allowed and predicting no change gives 0.44. That supports a large change's direction, and not its size. The other quantities are unchecked. No measured shift was compared for Ga. No measured shift was compared for Sm.", "limits": "There is no silicon channel, gate metal or fixed charge, and the layer was put at the interface by hand. The potentials have no explicit long-range electrostatics. PET-MAD's energies favour large dipoles more than r²SCAN's do, so it probably exaggerates differences between layers. The slab's free faces can set its gap. The melt's height is fixed by an assumed volume for each oxide, which the added thickness mostly repeats.", "note": "This is one small glass. Its step scatters from glass to glass by 0.6 to 1.2 V, depending on the layer, so only the mean of many is a prediction. A state's shares are as our DFT code divides it among the atoms, and another division would give other shares.", "caution": "Some of these results are doubtful; see the notes after them.", "zero_of_the_shifts": "The blank only adds HfO₂ to HfO₂, which should shift nothing, yet its vacuum step lies 0.26 ± 0.05 V from that of the stack with no layer, for an unknown cause. So the zero of these shifts is unsure by about that much, and those from the blank were mostly more negative than the measured ones. This layer's mean shift is negative from the blank and positive from the stack with no layer, so the calculation doesn't show which way it moves a threshold.", "threshold_shift_of_all_cells_V": {"mean": -0.118, "standard_error": 0.086, "cells": 127, "mean_from_the_stack_with_no_layer": 0.145}, "r2SCAN": {"vacuum_step_hafnia_less_silica_eV": -1.322, "slab_gap_eV": 4.0, "highest_filled_state_shares": {"Si": 0.0, "O": 0.96, "Hf": 0.04, "Ga": 0.0, "Sm": 0.0}, "lowest_empty_state_shares": {"Si": 0.04, "O": 0.58, "Hf": 0.16, "Ga": 0.2, "Sm": 0.02}, "threshold_shift_V": -0.473, "largest_force_left_eV_per_angstrom": 0.074, "dopants": {"Ga": {"effective_coordination_number": 3.91, "oxygen_bond_angstrom": 1.849, "share_of_its_oxygens_on_Si": 0.48, "share_of_its_oxygens_on_Hf": 0.48}, "Sm": {"effective_coordination_number": 6.62, "oxygen_bond_angstrom": 2.383, "share_of_its_oxygens_on_Si": 0.5, "share_of_its_oxygens_on_Hf": 0.57}}, "Si_O_Si_bridges": 41, "oxygens_on_one_Si": 14, "O_O_bonds": 0}, "structure_from_the_learned_potentials": {"cell_angstrom": [10.5, 10.5, 29.0], "elements": "Si O O Si O O Si O O O O O O O O O O O Si Si O Si O O O O Si Si O O Si O O Si Si O Si O Si Si O O O O Si Si O O O O O O O Si Si O O O Si Si Si O O Si O O O Si O O O Si O O O O Hf O O O O Hf O O O O Hf O O O O O O Hf O Hf O O Hf O O O O Hf Hf Hf Hf Hf O Hf Hf Hf Hf O Hf Hf Hf O Hf O O O O Hf O Hf O O O O O O O O O O Hf O O Hf O Hf O O O Ga O Ga O Ga O O O O O Ga Ga O Ga Sm O O Sm O", "tags": "00100110100011011001000010011011101100100111100001101101110010010111010111121121111211222212122221221222112121112122112211122111221212221122211211111111111111111111", "positions_angstrom": [[9.808, 4.388, 6.2], [6.827, 3.411, 7.994], [6.152, 10.285, 14.971], [0.954, 9.727, 6.647], [6.502, 7.398, 5.651], [4.922, 6.568, 10.038], [2.928, 4.466, 9.372], [2.878, 5.903, 8.556], [8.475, 7.79, 9.962], [0.759, 0.532, 5.662], [5.803, 4.938, 6.203], [9.678, 7.114, 7.655], [9.479, 1.292, 12.32], [1.679, 1.911, 13.38], [9.866, 4.404, 7.814], [3.479, 8.494, 9.542], [7.023, 2.266, 15.093], [4.779, 7.23, 7.488], [6.358, 0.833, 6.635], [8.167, 7.731, 11.556], [8.28, 4.0, 5.806], [10.03, 7.358, 6.092], [0.396, 3.266, 5.707], [7.738, 0.859, 7.534], [6.434, 4.434, 10.27], [0.888, 8.255, 5.966], [6.811, 3.658, 6.397], [5.869, 1.36, 14.441], [2.468, 9.939, 11.411], [4.859, 0.7, 7.351], [10.45, 4.13, 9.297], [10.349, 5.428, 10.297], [3.721, 1.728, 11.645], [3.263, 0.778, 7.786], [5.82, 3.32, 9.27], [3.022, 4.644, 10.95], [3.914, 7.117, 8.831], [10.159, 9.804, 7.669], [5.24, 1.146, 11.399], [6.037, 6.415, 6.846], [4.265, 3.652, 8.812], [4.435, 1.911, 14.921], [5.903, 1.919, 10.13], [1.512, 3.74, 9.052], [0.118, 6.028, 11.772], [0.844, 1.93, 6.512], [7.196, 6.24, 8.005], [6.655, 10.052, 5.654], [10.175, 5.834, 5.525], [2.908, 8.469, 16.422], [9.841, 6.652, 15.76], [2.39, 1.992, 7.075], [0.521, 5.017, 13.005], [2.511, 0.997, 10.837], [7.415, 8.677, 6.048], [7.882, 9.12, 12.308], [9.597, 3.046, 10.16], [3.165, 0.897, 9.367], [9.21, 0.554, 8.181], [8.287, 7.394, 8.423], [0.571, 1.118, 16.655], [6.299, 2.237, 5.79], [8.869, 8.301, 5.404], [3.815, 9.026, 11.05], [10.222, 1.77, 7.712], [6.02, 1.313, 12.808], [5.091, 10.026, 11.09], [5.838, 5.7, 11.024], [7.6, 8.695, 7.691], [9.156, 0.523, 9.795], [2.43, 9.941, 7.315], [9.889, 1.584, 10.798], [7.45, 2.933, 18.162], [9.768, 0.33, 19.934], [1.395, 3.654, 18.843], [6.234, 9.087, 23.585], [7.898, 3.599, 16.226], [6.863, 7.45, 14.316], [2.736, 9.09, 23.587], [8.626, 8.851, 15.444], [4.101, 8.076, 19.078], [7.799, 6.98, 16.093], [0.766, 9.496, 13.636], [4.481, 6.684, 21.582], [7.058, 5.131, 15.201], [1.484, 5.581, 17.067], [4.479, 2.686, 23.158], [9.732, 6.648, 23.543], [0.982, 9.409, 21.773], [2.732, 3.835, 23.596], [1.738, 6.969, 14.484], [6.23, 1.393, 23.529], [2.503, 4.271, 15.142], [2.733, 0.024, 22.053], [0.975, 1.438, 21.574], [6.234, 0.024, 22.056], [4.478, 1.434, 21.573], [6.269, 5.298, 19.901], [9.734, 0.028, 22.059], [9.734, 9.092, 23.591], [9.738, 5.535, 19.872], [4.484, 9.407, 21.767], [7.983, 1.437, 21.577], [4.484, 7.94, 23.163], [0.427, 2.049, 19.652], [2.686, 9.233, 18.278], [0.98, 2.686, 23.163], [0.46, 5.175, 15.079], [6.227, 3.835, 23.586], [1.02, 6.018, 19.162], [4.553, 6.268, 19.376], [8.05, 4.558, 19.31], [7.985, 7.94, 23.164], [8.102, 5.382, 17.511], [6.231, 5.275, 22.062], [2.731, 5.276, 22.069], [2.744, 3.785, 17.437], [2.687, 0.309, 19.761], [0.983, 7.942, 23.168], [9.731, 1.396, 23.534], [4.07, 5.48, 17.518], [1.121, 10.202, 17.225], [6.282, 0.521, 19.938], [9.733, 5.278, 22.07], [7.986, 6.686, 21.581], [3.157, 6.611, 16.029], [4.133, 2.853, 18.467], [4.344, 6.253, 14.573], [7.983, 4.16, 21.776], [7.987, 9.409, 21.771], [2.801, 5.515, 19.944], [2.733, 6.647, 23.54], [1.917, 2.09, 16.435], [2.728, 1.393, 23.524], [0.982, 4.162, 21.781], [6.236, 6.644, 23.534], [8.063, 1.152, 19.168], [5.194, 5.16, 12.434], [4.478, 4.157, 21.771], [7.981, 2.689, 23.163], [9.73, 3.837, 23.596], [4.484, 1.169, 19.361], [7.584, 0.134, 17.613], [0.979, 6.689, 21.586], [9.279, 2.964, 19.908], [5.998, 5.919, 13.91], [6.938, 6.68, 11.674], [2.731, 2.403, 14.686], [10.301, 0.713, 15.308], [7.432, 9.193, 14.074], [10.125, 1.771, 17.767], [9.399, 6.956, 12.284], [4.535, 10.419, 17.77], [1.427, 6.997, 11.67], [3.682, 7.993, 12.316], [1.867, 8.363, 12.82], [6.137, 9.749, 17.007], [1.257, 7.865, 18.696], [0.247, 0.836, 13.525], [2.972, 5.589, 12.807], [9.741, 3.742, 15.591], [1.016, 1.475, 10.733], [0.286, 8.724, 15.648], [6.409, 7.946, 17.11]]}, "structure_after_r2SCAN": {"cell_angstrom": [10.5, 10.5, 29.0], "elements": "Si O O Si O O Si O O O O O O O O O O O Si Si O Si O O O O Si Si O O Si O O Si Si O Si O Si Si O O O O Si Si O O O O O O O Si Si O O O Si Si Si O O Si O O O Si O O O Si O O O O Hf O O O O Hf O O O O Hf O O O O O O Hf O Hf O O Hf O O O O Hf Hf Hf Hf Hf O Hf Hf Hf Hf O Hf Hf Hf O Hf O O O O Hf O Hf O O O O O O O O O O Hf O O Hf O Hf O O O Ga O Ga O Ga O O O O O Ga Ga O Ga Sm O O Sm O", "tags": "00100110100011011001000010011011101100100111100001101101110010010111010111121121111211222212122221221222112121112122112211122111221212221122211211111111111111111111", "positions_angstrom": [[9.808, 4.388, 6.2], [6.827, 3.411, 7.994], [6.094, 10.479, 14.909], [0.954, 9.727, 6.647], [6.502, 7.398, 5.651], [4.905, 6.565, 10.039], [2.926, 4.462, 9.355], [2.878, 5.903, 8.556], [8.464, 7.822, 9.949], [0.759, 0.532, 5.662], [5.803, 4.938, 6.203], [9.678, 7.114, 7.655], [9.394, 1.405, 12.284], [1.647, 2.026, 13.274], [9.866, 4.404, 7.814], [3.484, 8.508, 9.52], [6.96, 2.477, 15.027], [4.779, 7.23, 7.488], [6.358, 0.833, 6.635], [8.119, 7.809, 11.532], [8.28, 4.0, 5.806], [10.03, 7.358, 6.092], [0.396, 3.266, 5.707], [7.738, 0.859, 7.534], [6.431, 4.446, 10.273], [0.888, 8.255, 5.966], [6.811, 3.658, 6.397], [5.824, 1.547, 14.372], [2.442, 9.983, 11.367], [4.859, 0.7, 7.351], [10.454, 4.167, 9.291], [10.34, 5.491, 10.252], [3.701, 1.765, 11.618], [3.263, 0.778, 7.786], [5.818, 3.337, 9.263], [3.025, 4.622, 10.925], [3.914, 7.117, 8.831], [10.159, 9.804, 7.669], [5.218, 1.189, 11.365], [6.037, 6.415, 6.846], [4.265, 3.652, 8.812], [4.379, 2.097, 14.798], [5.896, 1.928, 10.09], [1.505, 3.745, 9.041], [0.082, 6.155, 11.703], [0.844, 1.93, 6.512], [7.196, 6.24, 8.005], [6.655, 10.052, 5.654], [10.175, 5.834, 5.525], [2.893, 8.934, 16.212], [9.741, 6.865, 15.625], [2.39, 1.992, 7.075], [0.493, 5.162, 12.939], [2.477, 1.048, 10.822], [7.415, 8.677, 6.048], [7.83, 9.22, 12.234], [9.575, 3.096, 10.132], [3.144, 0.927, 9.359], [9.21, 0.554, 8.181], [8.287, 7.394, 8.423], [0.456, 1.453, 16.544], [6.299, 2.237, 5.79], [8.869, 8.301, 5.404], [3.792, 9.071, 11.021], [10.222, 1.77, 7.712], [6.023, 1.422, 12.748], [5.07, 10.069, 11.074], [5.833, 5.713, 11.024], [7.6, 8.695, 7.691], [9.133, 0.543, 9.789], [2.43, 9.941, 7.315], [9.843, 1.636, 10.768], [7.395, 3.24, 18.084], [9.78, 0.703, 19.758], [1.385, 4.033, 18.633], [6.217, 9.514, 23.398], [7.873, 3.815, 16.134], [6.778, 7.649, 14.246], [2.718, 9.517, 23.4], [8.497, 9.076, 15.41], [3.998, 8.452, 18.932], [7.71, 7.202, 16.018], [0.693, 9.658, 13.551], [4.463, 7.112, 21.396], [7.0, 5.334, 15.146], [1.479, 5.898, 16.856], [4.462, 3.114, 22.972], [9.715, 7.075, 23.357], [0.965, 9.836, 21.587], [2.715, 4.262, 23.409], [1.693, 7.218, 14.409], [6.213, 1.821, 23.343], [2.464, 4.448, 14.978], [2.716, 0.451, 21.866], [0.957, 1.866, 21.387], [6.217, 0.452, 21.87], [4.461, 1.861, 21.386], [6.252, 5.686, 19.727], [9.716, 0.456, 21.873], [9.717, 9.519, 23.404], [9.718, 5.92, 19.686], [4.466, 9.834, 21.581], [7.966, 1.865, 21.39], [4.467, 8.368, 22.976], [0.431, 2.417, 19.454], [2.659, 9.642, 18.096], [0.963, 3.114, 22.977], [0.402, 5.418, 14.992], [6.21, 4.262, 23.4], [1.004, 6.349, 18.963], [4.543, 6.662, 19.192], [8.033, 4.885, 19.198], [7.968, 8.368, 22.977], [8.101, 5.633, 17.385], [6.213, 5.702, 21.876], [2.714, 5.703, 21.882], [2.739, 4.124, 17.212], [2.672, 0.718, 19.581], [0.966, 8.37, 22.982], [9.713, 1.823, 23.347], [4.019, 5.85, 17.374], [1.005, 10.598, 17.24], [6.259, 0.897, 19.771], [9.715, 5.705, 21.883], [7.968, 7.114, 21.395], [3.129, 7.04, 15.93], [4.136, 3.188, 18.212], [4.314, 6.491, 14.54], [7.966, 4.588, 21.59], [7.969, 9.837, 21.584], [2.782, 5.918, 19.77], [2.716, 7.075, 23.353], [1.826, 2.374, 16.325], [2.711, 1.82, 23.338], [0.964, 4.589, 21.595], [6.218, 7.072, 23.347], [8.059, 1.474, 19.006], [5.204, 5.189, 12.442], [4.461, 4.585, 21.584], [7.963, 3.116, 22.977], [9.713, 4.265, 23.409], [4.477, 1.548, 19.176], [7.562, 0.398, 17.496], [0.961, 7.116, 21.399], [9.314, 3.339, 19.773], [5.946, 6.1, 13.85], [6.899, 6.745, 11.659], [2.668, 2.572, 14.583], [10.222, 0.934, 15.221], [7.36, 9.382, 13.987], [9.977, 2.169, 17.594], [9.348, 7.04, 12.256], [4.523, 10.755, 17.624], [1.358, 7.153, 11.587], [3.642, 8.061, 12.289], [1.802, 8.498, 12.772], [6.115, 9.997, 16.91], [1.22, 8.164, 18.32], [0.204, 0.982, 13.444], [2.936, 5.681, 12.783], [9.703, 3.967, 15.457], [0.97, 1.487, 10.717], [0.228, 8.979, 15.675], [6.308, 8.174, 17.066]]}, "notes_on_the_results": {"known_limit": "Where our DFT code holds a lanthanide's 4f shell in the core, it uses pslibrary's PAW files with an added f projector. That projector was set by agreement with VASP, so a repeat in VASP isn't wholly independent. "}, "run_times": ["melt and quench of 2 cells with the learned potential PET-MAD, 64 runs (164 atoms): 2,119 to 5,181 s each on 4 vCPUs (AMD EPYC, Intel Xeon).", "r²SCAN relaxation in our DFT code, 128 runs (164 atoms): 123 to 855 s each on 16 vCPUs (AMD EPYC, Intel Xeon).", "HSE06 single point in our DFT code, 4 runs (164 atoms): 440 to 937 s each on 16 vCPUs (AMD EPYC, Intel Xeon)."]}